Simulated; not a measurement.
{"fragment": "C2H5", "formula": "C2H5", "covered_by": "O*, 16 in the cell, or 10.9 a nm²", "face": "θ-CuAl₂(001)", "about": "Part of a network of reactions for the thermal atomic layer deposition of CuAl2 on itself. The slab was cut from the crystal at rev-vdW-DF2's lattice (a = 6.044, c = 4.870 Å), and is 7.1 Å thick, with its lowest 55% of atoms held and Al outermost. In rev-vdW-DF2 it had the lowest surface energy of 29 endings of 9 low-index faces that aren't polar, each in its smallest cell, at chemical potentials midway between those of the film's equilibria with its two neighbouring solids. In rev-vdW-DF2's tests of this slab with Cl, CO and an adatom, a finer k-mesh than the energies' moved an energy of adsorption by up to 0.07 eV (5.8%), a wider cell (where the site was the same) by 0.02 eV (1.8%), and more held layers by 0.10 eV (8.0%), where the percentages are of those energies' mean size. The film is taken to be this form of the crystal, though it may grow in another, or be amorphous.", "method": "Plane-wave PAW DFT in our DFT code. rev-vdW-DF2 made the structures and vibrations, from starts that learned potentials proposed, and r²SCAN+rVV10, optB88-vdW and RPBE are single points on those structures. optB88-vdW is close kin to rev-vdW-DF2, so their agreement shows little. RPBE has no dispersion, so it binds large fragments too weakly, to the slab and to each other. A star marks what is adsorbed. Energies are electronic, with no zero-point energy unless they say so. PET-MAD ran with D3 dispersion. The slab is Al64Cu24, with its lowest 48 atoms held, in a cell of 1.46 nm² by 25 Å, with a dipole correction. Its k-mesh is 3×3 for structures and 3×3 for energies, which are extrapolated from a Gaussian smearing of 0.2 eV. Each energy had a search for lower electronic states. rev-vdW-DF2's also tested for a magnet, and the other methods have spin only where it found one. In a bond or a structure the slab's atoms are marked (s) and the layer's (l), and z is from the slab's highest atom under the layer alone. Atoms count as bonded within 1.22 times the sum of their covalent radii plus 0.1 Å, and hollows of different stacking aren't told apart. Wavenumbers are with the slab held still, so by the reduced mass the stretch of a bond to one of its atoms is too low, by up to about half where that atom is much the lighter. The layer is held still too, so the stretch of a heavy atom's bond to one of its light atoms can be several times too low. The layer's copies are spectators, and whatever the equation names is added to them. Every structure has that same count, which stay whole on the slab but are arranged anew, and its energy is taken against the layer alone, as its own search arranged it, which needn't be the lowest way. What is added can squeeze the spectators into the rest of a small cell, which can cost more than on a wide face at this coverage. Only a metal atom that is added, bare or in a complex, may bond to spectators, and not if one of its ligands is their like. Any other bond to one counts as another species, and so as another step. Whether such a layer would form, or last at a process's temperature, isn't tested here.", "the_layer_alone_in_rev-vdW-DF2": {"copies_by_their_bonds": {"O to 3 Al": 11, "O to 2 Al": 4, "O to 2 Al and 1 Cu": 1}, "it_rebuilds_the_face": "It moves atoms of the slab by up to about 1.8 Å."}, "known_errors": ["Against 9 binding energies of H, O and small molecules on Ru, Rh and Ir, derived from measurements, the mean absolute error was 0.33 eV (29% of the mean size) in rev-vdW-DF2, 0.49 (43%) in r²SCAN+rVV10, 0.33 (29%) in optB88-vdW and 0.29 (25%) in RPBE. In rev-vdW-DF2, all of them were too strong. RPBE's error is mostly that of NH₃ and two alkanes, which it binds too weakly or not at all. In rev-vdW-DF2, 7 differences between them of over 0.2 eV (0.61 on average) were 25% off, and 100% had the right sign. So rev-vdW-DF2 missed our pass mark (0.2 eV and 25%, with differences under 50% off and 85% right in sign). Trends between faces are barely tested. No measured case had a halogen, a precursor or a large ligand, or was on Mo or a compound.", "That check is of clean faces. Among spectators only two values were checked, water's binding among O on Ru and CO's barrier to burning among O on Rh (with 0.44 of a layer, against the measured 0.5), and the mean absolute error was 0.18 eV (20% of the mean size) in rev-vdW-DF2, 0.33 (37%) in r²SCAN+rVV10, 0.18 (21%) in optB88-vdW and 0.27 (30%) in RPBE. These are too few for a pass.", "A lower arrangement may exist. A fragment that is no step's reactant has seldom had such a start.", "Of 161 random states and tops on covered faces, a search twice as long from another seed found one lower by over 0.1 eV for 29 (18%), by 1.12 eV at most, and only a higher one for 25. It found one for 1 of the 2 that had none.", "In 14 random cases with no spin in the narrower cells, VASP's r²SCAN+rVV10 gave the saddles' heights over their two ends within 0.008 eV of this program's on average (1.0% of their mean size), and 0.04 eV at worst."], "search": "The learned potential PET-MAD relaxed 64 starts, and then 48 changes to the lowest. Some were set aside, as it bonded to a spectator (3 starts); it broke up (1 start). Another learned potential relaxed the lowest again. DFT relaxed 2 of the proposed structures.", "reaction": "2 CH4(g) → C2H5* + 1.5 H2(g)", "its_energy_eV": {"covered": {"rev-vdW-DF2": 0.46, "r²SCAN+rVV10": 0.4, "optB88-vdW": 0.3, "RPBE": 1.17, "range": "0.87 eV, 149% of their mean size (0.16 eV without RPBE)", "signs": "agree"}, "clean": {"rev-vdW-DF2": 0.85, "r²SCAN+rVV10": 1.01, "optB88-vdW": 0.77, "RPBE": 1.36}}, "rise_from_the_clean_face_eV": {"rev-vdW-DF2": -0.4, "r²SCAN+rVV10": -0.61, "optB88-vdW": -0.48, "RPBE": -0.19, "range": "0.42 eV, 100% of their mean size (0.21 eV without RPBE)", "signs": "agree"}, "in_rev-vdW-DF2": {"bonded": "C to 1 Al", "bonded_on_the_clean_face": "C to 1 Al", "bonds_to_the_slab_Å": {"C1–Al(s)": [1.98]}, "own_bonds_Å": {"C1–H2": 1.1, "C1–H3": 1.11, "C1–C4": 1.53, "C4–H5": 1.1, "C4–H6": 1.1, "C4–H7": 1.1}, "bader_charge_e": -0.7, "bader_charges_e": {"C1": -0.65, "H2": -0.02, "H3": -0.01, "C4": 0.04, "H5": -0.03, "H6": -0.01, "H7": -0.02}, "work_function_eV": {"the_layer_alone": 4.5, "with_it": 4.4}, "to_the_nearest_spectators_Å": ["H5–O(l) 2.72", "H2–O(l) 2.98", "C1–O(l) 3.04"], "structure_Å": "C1 0.00 0.00 1.71; H2 -0.69 -0.87 1.69; H3 0.82 -0.31 2.40; C4 -0.72 1.22 2.29; H5 -1.62 1.49 1.72; H6 -1.06 1.05 3.33; H7 -0.07 2.11 2.31; Al(s) 1.01 0.12 0.01; O(l) -2.49 0.11 -0.46; O(l) -0.58 -2.93 -0.46; O(l) 2.05 -1.39 -0.05"}, "doubts": ["Some of these results are doubtful; see the notes after them."], "notes_on_the_results": {"doubts": ["C2H5*, with the layer, moves an atom of the slab by about 2.05 Å, so it doesn't simply lie on the face as that was cut.", "In rev-vdW-DF2 1 of 2 starts of C2H5* didn't stay as they were. The lowest of those moved an atom of the surface by 2.4 Å, 0.11 eV above the given state."]}, "run_times": ["a search for a fragment's layers with the learned potential PET-MAD (120 atoms): 2,505 s on 16 vCPUs (AMD EPYC).", "anneals by molecular dynamics, and relaxations with a learned potential, and not DFT (104 atoms): 102 s on one shared H100.", "relaxations with a learned potential, and not DFT, 2 runs (104 to 111 atoms): 1 s each on one shared H100.", "rev-vdW-DF2 relaxation of a slab in our DFT code, 7 runs (104 to 111 atoms): 111 to 729 s each on 16 vCPUs (AMD EPYC, Intel Xeon).", "rev-vdW-DF2 single point on a slab in our DFT code, with a search for lower electronic states, 4 runs (104 to 111 atoms): 46 to 281 s each on 16 vCPUs (AMD EPYC).", "a search for a fragment's poses with the learned potential PET-MAD (95 atoms): 159 s on 16 vCPUs (AMD EPYC).", "a search for a fragment's poses among spectators with the learned potential PET-MAD (111 atoms): 678 s on 16 vCPUs (AMD EPYC).", "r²SCAN+rVV10 single point on a slab in our DFT code, with a search for lower electronic states, 2 runs (104 to 111 atoms): 159 to 184 s each on 16 vCPUs (AMD EPYC).", "optB88-vdW single point on a slab in our DFT code, with a search for lower electronic states, 2 runs (104 to 111 atoms): 53 to 92 s each on 16 vCPUs (AMD EPYC, Intel Xeon).", "RPBE single point on a slab in our DFT code, with a search for lower electronic states, 2 runs (104 to 111 atoms): 34 to 81 s each on 16 vCPUs (AMD EPYC, Intel Xeon).", "rev-vdW-DF2 force constants of an adsorbate by finite differences in our DFT code, 2 runs (111 atoms): 793 to 1,044 s each on 16 vCPUs (Intel Xeon)."]}